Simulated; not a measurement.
{"formula": "Sr3Al4Si2", "space_group": "C2/m", "property": "relaxed structure and formation energy", "method": {"name": "r²SCAN", "program": "dft", "known_error": "On alloys and other crystals with few anions or none in our tests, it missed measured formation enthalpies by 0.05 eV per atom and volumes by 1.5% on average. Its competing phases and elements may have used any of our builds. Put on one zero, their energies agreed within 0.13 meV per atom in nine of ten, but about one magnetic run in fifty ended in another state."}, "notes": ["A learned potential took the relaxation's first steps, and DFT finished it. No distortion of lower symmetry was looked for, except any that an order of spins or orbitals brings, so the crystal may be unstable against one.", "The hull is built from a list of measured and predicted phases of these elements, in the same method. Most of those were relaxed by a learned potential and then loosely by DFT, which in a few left the potential's cell as it was.", "The states at the Fermi level are averaged over about 0.1 eV.", "A label such as Sr1 counts that element's sites, in the structure's order.", "The formation energy is relative to fcc Sr (ferromagnetic in r²SCAN, unlike the real metal; the moments lower that metal by about 8 meV per Sr atom), fcc Al and diamond Si.", "Our list of phases has no other structure of this formula, so none was compared."], "structure": {"cell": {"a": 12.201, "b": 4.332, "c": 8.911, "beta": 95.47}, "sites": [["Sr", "2a", 0, 0, 0], ["Sr", "4i", 0.3315, 0, 0.3354], ["Al", "4i", 0.0527, 0, 0.3832], ["Al", "4i", 0.2739, 0, 0.9385], ["Si", "4i", 0.3865, 0, 0.7211]], "relaxed_in": "r²SCAN", "before_relaxation": {"source": "a calculated one from the Alexandria database", "space_group": "C2/m", "cell": {"a": 12.155, "b": 4.352, "c": 8.902, "beta": 95.85}, "sites": [["Sr", "2a", 0, 0, 0], ["Sr", "4i", 0.3316, 0, 0.3353], ["Al", "4i", 0.0533, 0, 0.3836], ["Al", "4i", 0.2739, 0, 0.9384], ["Si", "4i", 0.387, 0, 0.721]]}}, "values": {"formation_energy_eV_per_atom": -0.408, "energy_above_hull_meV_per_atom": 8, "cohesive_energy_eV_per_atom": 3.64, "band_gap_eV": 0.0, "states_at_fermi_level_per_eV_per_atom": 0.32, "unenhanced_sommerfeld_coefficient_mJ_per_K2_per_mol_of_atoms": 0.75, "density_g_per_cm3": 3.02, "volume_Å3_per_atom": 26.05, "magnetic_order": "none", "dimensions_of_bonding": 3, "is_polar": false, "nearest_neighbours_Å": {"Al–Si": 2.48, "Sr–Al": 3.41}, "neighbours": {"Sr1": "8 Al (2 at 3.41, 2 at 3.44 and 4 at 3.51 Å) and 4 Si at 3.48 Å", "Sr2": "8 Al at 3.42 to 3.54 Å and 4 Si (2 at 3.43, 1 at 3.44 and 1 at 3.52 Å)", "Al1": "2 Si at 2.50 Å, 1 Al at 2.55 Å and 6 Sr at 3.41 to 3.51 Å", "Al2": "1 Si at 2.48 Å, 2 Al at 2.52 Å and 6 Sr at 3.42 to 3.54 Å", "Si": "3 Al (1 at 2.48 and 2 at 2.50 Å) and 6 Sr at 3.43 to 3.52 Å"}, "lowest_mixture_of_other_formulas": [{"formula": "Sr3Al2Si2", "space_group": "Immm", "share_of_atoms": 0.389, "formation_energy_eV_per_atom": -0.483, "structure_is_from": "the Materials Project"}, {"formula": "SrAlSi", "space_group": "P-6m2", "share_of_atoms": 0.333, "formation_energy_eV_per_atom": -0.466, "structure_is_from": "the Materials Project"}, {"formula": "SrAl4", "space_group": "I4/mmm", "share_of_atoms": 0.278, "formation_energy_eV_per_atom": -0.26, "structure_is_from": "the Materials Project"}], "energy_above_that_mixture_meV_per_atom": 8}, "notes_on_the_results": {"notes": ["The relaxed crystal is itself among the listed phases, one from Alexandria.", "No moments survive from a start with parallel spins."]}, "run_times": {"relaxation_and_ground_state": ["The learned potential PET-MAD, first guess at the structure, which DFT may not use (9 atoms): 12 s on 4 vCPUs (Intel Xeon).", "r²SCAN single point, 2 runs (9 atoms): 8 s (144 k-points, light settings) and 11 s (48 k-points, spin-polarised) on 4 vCPUs (AMD EPYC).", "r²SCAN single point, 2 runs (9 atoms): 7 s (144 k-points, spin-polarised, light settings) and 9 s (384 k-points) on 16 vCPUs (AMD EPYC).", "r²SCAN relaxation (9 atoms, 162 k-points, 4 steps): 8 s on 16 vCPUs (AMD EPYC).", "r²SCAN single point with band energies (9 atoms, 200 k-points, bands at 264 k-points): 8 s on 16 vCPUs (AMD EPYC).", "Together these used 11 vCPU-minutes."]}}